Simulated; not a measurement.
{"material": "amorphous Si₅₉Sr₂₃Ca₁₈ oxide", "family": "silicate glasses and oxynitrides", "design": {"base": "Si", "second": "Sr", "second_percent": 23, "third": "Ca", "third_percent": 18, "fourth": null, "fourth_percent": 0, "nitrogen": 0}, "nominal_atomic_percent": {"Ca": 6.95, "O": 61.39, "Si": 22.78, "Sr": 8.88}, "method": "One cell of this glass, which learned potentials quenched from the melt and DFT then relaxed. One cell's values scatter about the glass's. Springs kept the hot anions from pairing. So fast a quench leaves more disorder than a real glass has, and the composition may really crystallise or unmix. VASP then calculated the cells in r²SCAN+rVV10 at one k-point, without spin. A cell counts as relaxed if no force is over 0.15 eV/Å. A learned potential proposes how the ions follow a strain or a field, and directions in which it slides are pinned. That can leave one cell's modulus a fifth too high. The moduli are Voigt's averages, an upper bound. Neighbours are counted within 1.32 times the cation's usual distance to its three nearest anions, and their means are over the cations. The mean bond length averages each kind of bond's median. The formation energy is from the elements' crystals and molecules, whose runs had their own cutoff and k-meshes, with no correction. The electrons' responses are plain r²SCAN's. The spectrum is of independent electrons on a finer mesh, with the empty bands raised by HSE06's shift. Tauc's line is fitted where α is 30,000 to 200,000 per cm, and no gap is given where it ends well below the cells' lowest transitions. The index is at 633 nm, from ε∞ in a finite field, with that spectrum's dispersion.", "check_against_measurements": {"summary": "Against measurements on dense films and bulk glasses of oxides and oxynitrides, this method's mean error, and its root-mean-square error in a change, were: density 1% low and 5% (45 cases); Young's modulus 18% low and 21% (29 cases); index 1% high and 3% (34 cases); dielectric constant κ 3% low and 37% (76 cases); Tauc gap 13% low and 23% (31 cases, and 1 with no value). Over amorphous materials of all sorts, they were 1% high and 2% for 50 bond lengths, and 1% high and 13% for 53 coordination numbers. No formation energy or thermal conductivity was compared.", "properties": {"density": {"bar": "met", "least_change_taken_as_resolved": "12%"}, "Young's modulus": {"bar": "missed, with an error in a change of 21% (23% among films), against a bar of 11% and 64% for predicting no change", "least_change_taken_as_resolved": "26%"}, "refractive index": {"bar": "missed, with an error in a change of 4.1% among films, against a bar of 3.5% and 19% for predicting no change", "least_change_taken_as_resolved": "7%"}, "dielectric constant κ": {"bar": "missed, with an error in a change of 37% (45% among films), against a bar of 15% and 90% for predicting no change", "least_change_taken_as_resolved": "57%"}, "Tauc gap": {"bar": "missed, with an error in a change of 23%, against a bar of 9% and 39% for predicting no change", "least_change_taken_as_resolved": "26%"}, "mean bond length": {"bar": "missed, with an error in a change of 2.7% among films, against a bar of 2% and 22% for predicting no change", "least_change_taken_as_resolved": "4%"}, "mean coordination number": {"bar": "missed, with an error in a change of 13% (15% among films), against a bar of 10% and 69% for predicting no change", "least_change_taken_as_resolved": "17%"}}}, "atoms_in_the_cell": {"Ca": 7, "O": 62, "Si": 23, "Sr": 9}, "density_g_per_cm3": 3.068, "youngs_modulus_gpa": 56.433, "mean_coordination": 5.103, "mean_bond_length_angstrom": 2.118, "formation_energy_ev_per_atom": -3.156, "static_dielectric_constant": 8.239, "refractive_index": 1.604, "tauc_gap_ev": 6.24, "bulk_modulus_gpa": 34.988, "shear_modulus_gpa": 22.918, "electronic_dielectric_constant": 2.535, "hse06_gap_between_levels_at_gamma_ev": 5.799, "failures": [], "structure_from_the_learned_potential": {"cubic_cell_side_angstrom": 11.428, "positions_angstrom": {"Ca": [[5.722, 7.786, 9.362], [9.874, 2.239, 7.407], [5.066, 1.797, 9.729], [7.882, 10.71, 8.349], [1.624, 11.17, 10.03], [2.799, 9.961, 4.602], [6.385, 0.025, 4.9]], "O": [[5.379, 1.779, 7.384], [10.547, 7.763, 1.728], [4.177, 6.12, 9.826], [3.606, 3.524, 9.719], [3.763, 9.167, 9.661], [5.29, 7.787, 7.18], [0.178, 2.129, 6.127], [10.226, 5.263, 11.389], [8.543, 9.267, 0.965], [3.509, 2.442, 2.347], [6.47, 2.334, 0.044], [10.305, 11.09, 7.201], [10.931, 7.37, 4.796], [6.402, 6.906, 2.195], [0.45, 9.042, 6.726], [7.45, 6.008, 8.27], [4.29, 3.738, 5.15], [5.824, 2.196, 3.583], [6.031, 9.481, 2.797], [3.034, 5.246, 7.616], [3.899, 0.715, 4.469], [9.842, 0.345, 1.225], [6.236, 4.853, 3.736], [1.579, 4.227, 2.353], [8.04, 8.425, 8.982], [6.982, 4.676, 10.372], [1.12, 6.281, 10.623], [7.631, 3.22, 8.218], [0.896, 3.663, 11.062], [1.58, 11.241, 7.835], [5.452, 4.474, 8.155], [11.294, 4.575, 8.935], [7.876, 1.13, 6.752], [4.983, 0.231, 2.109], [10.506, 1.082, 3.78], [6.187, 7.695, 4.738], [10.15, 9.998, 3.086], [7.149, 9.742, 6.288], [3.674, 0.258, 10.586], [8.892, 0.106, 10.212], [8.673, 7.43, 6.454], [5.559, 4.62, 1.138], [8.068, 0.171, 3.233], [1.534, 2.02, 4.003], [5.978, 10.804, 9.687], [10.081, 5.109, 2.715], [11.271, 1.274, 10.687], [2.105, 7.635, 5.228], [11.168, 10.142, 10.798], [3.947, 5.937, 2.738], [8.079, 4.248, 1.242], [6.892, 3.335, 5.701], [8.348, 8.181, 3.38], [0.808, 11.182, 5.292], [9.932, 4.644, 6.719], [4.76, 9.789, 5.468], [10.281, 2.956, 1.106], [1.214, 1.759, 1.419], [0.545, 6.457, 7.08], [5.088, 9.741, 0.421], [9.937, 6.679, 8.616], [3.301, 9.547, 2.513]], "Si": [[6.837, 2.325, 7.017], [0.171, 2.411, 0.385], [0.64, 7.608, 5.887], [5.85, 8.775, 6.045], [6.796, 3.852, 0.348], [4.45, 1.387, 3.132], [9.601, 0.112, 2.834], [9.682, 4.456, 1.339], [0.165, 5.013, 10.485], [6.926, 4.593, 8.771], [10.222, 11.411, 11.07], [3.985, 4.821, 8.833], [1.908, 2.704, 2.579], [5.461, 5.597, 2.461], [4.572, 10.362, 10.376], [5.738, 3.517, 4.556], [4.686, 10.023, 1.977], [9.427, 8.774, 2.199], [8.497, 7.232, 8.001], [0.411, 10.718, 6.896], [10.76, 5.54, 7.72], [6.713, 8.091, 3.245], [0.317, 1.285, 4.799]], "Sr": [[3.14, 4.824, 0.416], [4.041, 6.145, 5.513], [9.974, 7.999, 10.81], [0.77, 6.476, 2.848], [2.355, 7.394, 8.758], [9.428, 9.413, 5.431], [7.24, 11.417, 0.688], [8.875, 5.705, 4.747], [3.031, 2.145, 6.399]]}}, "structure_relaxed_by_dft": {"cubic_cell_side_angstrom": 11.358, "positions_angstrom": {"Ca": [[5.691, 7.769, 9.315], [9.879, 2.204, 7.533], [5.059, 1.791, 9.621], [7.87, 10.641, 8.295], [1.63, 11.069, 9.975], [2.759, 9.919, 4.612], [6.333, 0.048, 4.935]], "O": [[5.408, 1.725, 7.289], [10.551, 7.74, 1.693], [4.144, 6.08, 9.737], [3.546, 3.474, 9.65], [3.673, 9.141, 9.586], [5.253, 7.722, 7.147], [0.179, 2.107, 6.151], [10.136, 5.215, 11.289], [8.517, 9.213, 0.927], [3.498, 2.456, 2.36], [6.426, 2.309, 0.021], [10.236, 11.006, 7.251], [10.864, 7.385, 4.762], [6.379, 6.857, 2.151], [0.464, 8.976, 6.768], [7.369, 5.975, 8.181], [4.262, 3.708, 5.134], [5.812, 2.168, 3.589], [5.999, 9.42, 2.763], [3.003, 5.164, 7.529], [3.855, 0.718, 4.48], [9.777, 0.366, 1.202], [6.196, 4.831, 3.713], [1.545, 4.205, 2.322], [8.001, 8.37, 8.934], [6.961, 4.681, 10.328], [1.062, 6.264, 10.452], [7.621, 3.185, 8.206], [0.907, 3.655, 10.991], [1.604, 11.228, 7.78], [5.42, 4.377, 8.13], [11.187, 4.453, 8.846], [7.919, 1.132, 6.693], [4.924, 0.225, 2.107], [10.41, 1.125, 3.765], [6.178, 7.632, 4.705], [10.113, 9.961, 3.054], [7.114, 9.678, 6.265], [3.662, 0.296, 10.507], [8.809, 0.189, 10.124], [8.638, 7.394, 6.397], [5.498, 4.578, 1.128], [7.997, 0.151, 3.219], [1.509, 2.017, 4.003], [5.943, 10.693, 9.61], [10.034, 5.123, 2.698], [11.202, 1.293, 10.585], [2.11, 7.608, 5.239], [11.072, 10.096, 10.688], [3.906, 5.929, 2.729], [8.023, 4.199, 1.273], [6.889, 3.36, 5.682], [8.33, 8.133, 3.34], [0.726, 11.093, 5.268], [9.835, 4.567, 6.64], [4.733, 9.718, 5.428], [10.239, 2.941, 1.122], [1.227, 1.72, 1.408], [0.532, 6.373, 7.016], [5.01, 9.664, 0.415], [9.865, 6.584, 8.556], [3.249, 9.467, 2.529]], "Si": [[6.867, 2.312, 6.967], [0.189, 2.397, 0.382], [0.632, 7.571, 5.872], [5.824, 8.706, 6.008], [6.752, 3.824, 0.354], [4.42, 1.382, 3.142], [9.533, 0.133, 2.81], [9.626, 4.436, 1.339], [0.138, 4.966, 10.377], [6.895, 4.562, 8.73], [10.141, 0.016, 10.974], [3.945, 4.767, 8.764], [1.893, 2.688, 2.575], [5.417, 5.568, 2.44], [4.526, 10.306, 10.303], [5.716, 3.498, 4.548], [4.631, 9.949, 1.978], [9.408, 8.73, 2.165], [8.444, 7.181, 7.941], [0.406, 10.661, 6.895], [10.676, 5.453, 7.64], [6.697, 8.04, 3.207], [0.285, 1.291, 4.797]], "Sr": [[3.102, 4.814, 0.397], [4.027, 6.111, 5.459], [9.973, 7.933, 10.717], [0.798, 6.463, 2.861], [2.35, 7.364, 8.622], [9.381, 9.389, 5.388], [7.172, 11.33, 0.687], [8.786, 5.645, 4.706], [2.972, 2.184, 6.443]]}}, "run_times": ["melt and quench on the learned potential PET-MAD-S 1.6 (with VASP's single points, to correct its pressure), 5 runs (101 atoms): 7,152 to 7,982 s each on 4 vCPUs (AMD EPYC).", "r²SCAN+rVV10 relaxation in VASP, 6 runs (101 atoms): 287 to 1,541 s each on 16 vCPUs (AMD EPYC, Intel Xeon).", "r²SCAN response to a field in VASP, 4 runs (101 atoms): 1,671 to 2,883 s each on 16 vCPUs (AMD EPYC).", "r²SCAN+rVV10 force constants in VASP, 4 runs (101 atoms): 748 to 1,054 s each on 16 vCPUs (AMD EPYC).", "r²SCAN+rVV10 elastic constants in VASP, 6 runs (101 atoms): 783 to 1,228 s each on 16 vCPUs (AMD EPYC, Intel Xeon).", "HSE06 levels in VASP, 4 runs (101 atoms): 195 to 276 s each on 16 vCPUs (AMD EPYC).", "r²SCAN optical spectrum in VASP, 4 runs (101 atoms): 555 to 1,266 s each on 16 vCPUs (AMD EPYC).", "melt and quench on the learned potential PET-MAD-S 1.6 (101 atoms): 3,218 s on 4 vCPUs (Intel Xeon)."]}